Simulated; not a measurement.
{"formula": "Sc2Se2S", "space_group": "Immm", "property": "lattice thermal conductivity", "of": {"temperature_K": 300}, "method": {"name": "the phonons' Boltzmann equation with three-phonon, four-phonon and isotope scattering, and wave-like tunnelling between branches, on forces from r²SCAN", "program": "The DFT code, phono3py 4.13 and FourPhonon 1.3, with our own scripts for the force constants", "known_error": "In our test of r²SCAN near 300 K on 44 crystals that are bonded in three dimensions, it lay typically 13% above single crystals' measured values and 50% above polycrystals', and one in ten was off by a factor of 2."}, "notes": ["Se and S are ordered here on sites with like surroundings, over which a real sample may mix them at random. The conductivity is the ordered model's. Scattering by disorder is left out, so the disordered alloy's may be several times lower, above all where it mixes unlike masses.", "The conductivity is a mean over directions, for the perfect lattice as it is at 0 K, whether or not that survives to this temperature.", "The force constants were fitted to the forces in 138 randomly displaced supercells, with Born charges found by perturbation theory with r²SCAN.", "The strongest bonds set the cubic forces' share, which says little of a loosely held atom.", "The carriers' medians are weighted by the heat that each mode carries, and that of the free path needn't be the product of the other two. These medians follow whichever modes still carry the heat, so more scattering can raise them.", "The carriers' speed along a direction is only its part that way, and the figures that name no direction are of the mean.", "Branches are counted from the lowest at each wavevector.", "The phonons' mesh has 2,470 wavevectors, and a listed mode's share of the heat is that of all its equivalent wavevectors together. The modes nearest Γ also stand for the longer waves that the mesh misses, so their shares, and those of the lowest frequencies, depend on the mesh.", "Tunnelling between branches is in the conductivity, and is left out of the shares of the heat and of the medians.", "The grains' walls are taken to scatter every phonon. The values by axis within one grain have the bulk crystal's tunnelling.", "Wavevectors q are in the reciprocal axes of the conventional cell."], "structure": {"cell": {"a": 3.731, "b": 5.397, "c": 11.519}, "sites": [["Sc", "4i", 0, 0, 0.1571], ["Se", "4j", 0.5, 0, 0.3235], ["S", "2b", 0, 0.5, 0.5]], "relaxed_in": "r²SCAN", "starting_structure": "a calculated one from the Alexandria database"}, "values": {"conductivity_W_per_m_K": 9.0, "conductivity_by_axis_W_per_m_K": {"a": 12, "b": 9.8, "c": 5.2}, "isotopically_pure_conductivity_W_per_m_K": 9.1, "conductivity_in_100_nm_grains_W_per_m_K": 5.6, "conductivity_by_axis_within_one_100_nm_grain_W_per_m_K": {"a": 7.3, "b": 6.9, "c": 2.6}, "frequency_below_which_heat_is_carried_in_100_nm_grains_cm-1": {"50%": 91, "90%": 199}, "percent_of_heat_by_the_lowest_three_branches_in_100_nm_grains": 61, "lattice_thermal_diffusivity_mm2_per_s": 5.4, "isochoric_heat_capacity_MJ_per_m3_K": 1.66, "heat_carriers": {"median_free_path_nm": 35, "median_speed_km_per_s": 2.8, "median_lifetime_ps": 12, "percent_of_heat_capacity_that_carries_half_the_heat": 2.2}, "heat_carriers_along_the_best_direction": {"median_speed_km_per_s": 2.2, "median_lifetime_ps": 13, "percent_of_heat_capacity_that_carries_half_the_heat": 1.3}, "heat_carriers_along_the_worst_direction": {"median_speed_km_per_s": 2.0, "median_lifetime_ps": 31, "percent_of_heat_capacity_that_carries_half_the_heat": 0.25}, "frequency_below_which_heat_is_carried_cm-1": {"50%": 64, "90%": 166}, "percent_of_heat_by_frequency_cm-1": {"0 to 25": 15, "25 to 50": 24, "50 to 75": 19, "75 to 100": 13, "100 to 125": 9, "125 to 150": 7, "150 to 175": 5, "175 to 200": 2, "200 to 225": 1, "over 225": 5}, "percent_of_heat_by_branch": {"1": 32, "2": 24, "3": 18, "4": 3, "5": 3, "6": 5, "7 to 15": 14}, "modes_that_carry_the_most_heat": [{"branch": 1, "at": "q = (1/19, 0, 0)", "equivalent_wavevectors": 2, "frequency_cm-1": 14, "speed_km_per_s": 2.9, "lifetime_ps": 900, "percent_of_heat": 4.0}, {"branch": 2, "at": "q = (0, 1/13, 0)", "equivalent_wavevectors": 2, "frequency_cm-1": 14, "speed_km_per_s": 2.8, "lifetime_ps": 520, "percent_of_heat": 2.3}, {"branch": 1, "at": "q = (1/19, 0, 1/5)", "equivalent_wavevectors": 4, "frequency_cm-1": 19, "speed_km_per_s": 2.5, "lifetime_ps": 310, "percent_of_heat": 2.2}, {"branch": 3, "at": "q = (0, 0, 1/5)", "equivalent_wavevectors": 2, "frequency_cm-1": 25, "speed_km_per_s": 4.3, "lifetime_ps": 160, "percent_of_heat": 2.0}, {"branch": 2, "at": "q = (1/19, 0, 1/5)", "equivalent_wavevectors": 4, "frequency_cm-1": 24, "speed_km_per_s": 3.1, "lifetime_ps": 190, "percent_of_heat": 2.0}, {"branch": 1, "at": "q = (0, 0, 1/5)", "equivalent_wavevectors": 2, "frequency_cm-1": 14, "speed_km_per_s": 2.3, "lifetime_ps": 420, "percent_of_heat": 1.6}, {"branch": 3, "at": "q = (1/19, 0, 0)", "equivalent_wavevectors": 2, "frequency_cm-1": 28, "speed_km_per_s": 5.9, "lifetime_ps": 76, "percent_of_heat": 1.4}, {"branch": 1, "at": "q = (1/19, 1/13, 1/5)", "equivalent_wavevectors": 8, "frequency_cm-1": 26, "speed_km_per_s": 2.9, "lifetime_ps": 79, "percent_of_heat": 1.2}], "heat_capacity_weighted_anharmonic_linewidth_percent_of_frequency": 1.5, "cubic_forces_at_classical_thermal_displacements_percent_of_harmonic": 18, "four_phonon_percent_of_heat_carrying_phonons_scattering": 7, "tunnelling_percent_of_conductivity": 2}, "ground_state": {"method": "r²SCAN", "program": "dft", "energy_above_hull_meV_per_atom": 35, "magnetic_order": "none"}, "notes_on_the_results": {"notes": ["The conductivity would be 8% higher without four-phonon scattering, and 1% higher in the relaxation-time approximation.", "Our own correction for the longest sound waves, which phono3py's mesh samples poorly, gives 9% of the conductivity.", "Tunnelling isn't calculated again for the mean values without four-phonon scattering, with one isotope of each element and in grains, but is held at 0.19 W/(m K).", "By the fitted force constants, the lowest optical mode at Γ is 109 cm⁻¹, moving the atoms mostly along a, with 76% of its kinetic energy on Se and 24% on Sc; and the lowest mode of the waves that double the cell, at the zone-boundary point q = (0, 0, 1), is 46 cm⁻¹, moving the atoms mostly along b, with 61% of its kinetic energy on Se and 39% on Sc.", "A separate calculation of its harmonic spectrum, by frozen waves, found no imaginary mode at its own wavevectors.", "The remaining notes are on the crystal's structure and ground state.", "At its size, the gap in r²SCAN is typically 20 to 40% too narrow, by our tests, and can be under half the real one."]}, "run_times": {"this_property": ["Drawing of randomly displaced supercells: 1 s on 4 vCPUs (Intel Xeon).", "r²SCAN single point, 138 runs: from 12 s (20 atoms, 12 k-points) to 37 s (30 atoms, 12 k-points) on 4 vCPUs (AMD EPYC), summing to 53 min.", "r²SCAN single point, 4 runs (30 atoms, 3×3×3 k-mesh): 15 to 17 s each on 16 vCPUs (AMD EPYC), summing to 66 s.", "r²SCAN DFPT permittivity and Born charges with their ground state (5 atoms, 192 k-points, further k-points of its own for the field's response): 19 s on 16 vCPUs (AMD EPYC).", "phono3py and FourPhonon, phonon Boltzmann transport with three-phonon scattering and randomly sampled four-phonon processes, after a fit of force constants to given forces (5 atoms, 2,470 three-phonon q-points): 5.8 min on 16 vCPUs (AMD EPYC).", "Together these used 5.5 vCPU-hours."]}}